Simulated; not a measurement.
{"formula": "CuCr(NH3)4O4", "space_group": "C2/c", "property": "magnetic ground state among collinear orders", "method": {"name": "r²SCAN+U+rVV10 (U = 3 eV on Cu and 1 eV on Cr)", "program": "dft", "known_error": "It can choose the wrong order, or give one to a crystal that really has none, and on three antiferromagnets of divalent Cu in our tests, r²SCAN with a U made the strongest coupling 1.3 to 1.9 times the measured one. Its competing phases and elements may have used any of our builds. Put on one zero, their energies agreed within 0.13 meV per atom in nine of ten, but about one magnetic run in fifty ended in another state."}, "notes": ["The moments are spins alone, and a site's is that within a sphere whose radius is about 0.4 of its atom's shortest bond.", "A label such as N1 counts that element's sites, in the structure's order.", "In our tests on ten oxides and oxychlorides of divalent Cu, the gap in r²SCAN with a U missed measured ones by 0.4 eV on average, and was from 1.0 too narrow to 0.4 too wide."], "caution": "Some of these results are doubtful; see the notes after them.", "values": {"magnetic_order": "antiferromagnetic", "kind_of_order_is_decided_in_this_method": true, "net_moment_μB_per_formula_unit": 0.0, "site_moments_μB": {"Cu": [0.67, -0.67], "N1": [0.03, -0.03]}, "list_of_orders": [{"order": "the ground state's order (spins opposed in none of the Cu–Cu pairs at 5.34 Å and all at 5.36 Å)", "energy_meV_per_magnetic_atom": -4.1}, {"order": "spins opposed in all of the Cu–Cu pairs at 5.34 Å and none at 5.36 Å", "energy_meV_per_magnetic_atom": -4.1}, {"order": "spins opposed in half of the Cu–Cu pairs at 5.34 Å and half at 5.36 Å", "energy_meV_per_magnetic_atom": -4.1}, {"order": "spins opposed in half of the Cu–Cu pairs at 5.34 Å and none at 5.36 Å", "energy_meV_per_magnetic_atom": -2.1}, {"order": "parallel spins", "energy_meV_per_magnetic_atom": 0}]}, "structure": {"cell": {"a": 10.22, "b": 10.219, "c": 7.386, "beta": 109.67}, "sites": [["Cu", "4e", 0, 0.1903, 0.25], ["Cr", "4e", 0, 0.7006, 0.25], ["O", "8f", 0.049, 0.2067, 0.6026], ["O", "8f", 0.1303, 0.3922, 0.8775], ["N", "8f", 0.1437, 0.329, 0.2709], ["N", "8f", 0.1439, 0.0499, 0.2729], ["H", "8f", 0.1007, 0.0331, 0.6985], ["H", "8f", 0.1247, 0.4158, 0.3263], ["H", "8f", 0.1403, 0.3494, 0.1332], ["H", "8f", 0.1943, 0.0185, 0.4096], ["H", "8f", 0.2199, 0.0808, 0.2207], ["H", "8f", 0.2443, 0.303, 0.3433]], "relaxed_in": "r²SCAN+U+rVV10 (U = 3 eV on Cu and 1 eV on Cr)", "starting_structure": "a calculated one from the Open Quantum Materials Database"}, "ground_state": {"method": "r²SCAN+U+rVV10", "program": "dft", "energy_above_hull_meV_per_atom": 97}, "notes_on_the_results": {"notes": ["By their coarse meshes of k-points, the list's energies can be several meV off.", "The lowest calculated mixture of competing phases rests on the fitted energy of Cu, with which that metal's compounds are usually off by 0.1 eV for each of its atoms, and seldom by over 0.3. Alloys and other metal-rich compounds of Cu are left out in r²SCAN+U+rVV10, and one of them might lower the mixture.", "Spins are parallel out to 5.34 Å, and opposed in all of the Cu–Cu pairs at 5.36 Å and in all at 7.23 Å. The spins form alternating (1 0 −1) layers, 3.4 Å apart.", "This is the lowest state found from 11 collinear starts. The list's distances and energies, per Cu, are from rougher runs with fewer k-points, on the structure relaxed from parallel spins. With the full k-points, and relaxed only where that promised a gain, this state lies 4.1 meV per Cu below parallel spins. Relaxing this order promised next to no gain, so its structure is the one to which the parallel start relaxed. The list leaves out further states, from −2.1 up.", "The electrons with a U may settle in several states, and this is the lowest that a search found in this cell."]}}